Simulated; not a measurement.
{"material": "amorphous Ga₀.₈La₀.₂O₁.₀₉N₀.₂₇ on GaN", "family": "amorphous insulators on GaN and silicon carbide", "design": {"channel": "GaN", "host": "Ga", "guest": "La", "share": 0.2, "nitrogen": 0.2}, "what": "one cell of amorphous Ga₀.₈La₀.₂O₁.₀₉N₀.₂₇", "formula": "Ga40La10N14O54", "method": "Quenched from the melt with the learned potential PET-MAD, which also gave the vibrations, and relaxed with its cell in r²SCAN (our DFT code). The gap with vibrations is from one snapshot, so its difference from the gap at rest is noisy. A gap is at Γ. It passes over one filled level for every 20 anions, and up to as many empty ones that are spread over fewer than ten atoms. The optical permittivity is from r²SCAN in VASP.", "check_against_measurements": {"summary": "Barriers for holes were compared with 18 photoemission values from three groups, mostly of simple oxides on GaN. A change of insulator within one group's values was 0.63 eV off, against 1.03 eV for predicting no change, but among the metal oxides alone it was hardly better than predicting no change. Barriers for electrons failed the same check (1.6 eV off, no better than no change), and oxynitrides, the interface's own dipole and the other properties are unchecked.", "properties": {"barrier for holes": {"bar": "missed, with an error in a change of 0.63 eV, where 0.5 was allowed and predicting no change gives 1.03", "least_change_taken_as_resolved": "0.65 eV"}}, "failed": {"barrier for electrons": "an error in a change of 1.63 eV, against a bar of 0.50 and 1.60 for predicting no change"}}, "known_limit": "Against 12 measured cases on GaN and SiC, ten of this method's conduction edges were within about 0.8 eV, as often high as low. MgO's was about 3 eV too low, and that of an oxide of Al and Ti 1.5 eV too high. So a change in the barrier for electrons between insulators was no better than predicting none.", "caveats": ["By our own rule, a cell is partly crystallised if its cations' strongest Bragg peak is over half a perfect crystal's. Glassy ones have 0.15 to 0.4 of it, and some lie between.", "The hybrid's gaps of these glasses can miss those of real films by about 2 eV either way. Silica's is 9.9 eV against a measured 8.9 (Afanas'ev and Stesmans, 2000), and MgO's barriers on GaN are 2.3 eV for holes and 0.1 for electrons, against a measured 1.2 and 2.8 (Supardan and colleagues, 2019)."], "quench_ps": 14.1, "partly_crystallised": false, "density_g_cm3": 5.419, "optical_permittivity_zz": 4.025, "gap_ev": {"r2scan": 2.479, "hse06": 3.368, "dielectric_dependent_pbe0": 4.079, "dielectric_dependent_pbe0_with_vibrations": 3.889}, "cations": {"Ga": {"anions_around": 4.175, "median_bond_angstrom": 1.893}, "La": {"anions_around": 7.4, "median_bond_angstrom": 2.575}}, "largest_force_left_ev_angstrom": 0.041, "structure_from_learned_potential": {"lattice_angstrom": [[11.722, 0.0, 0.0], [0.0, 11.722, 0.0], [0.0, 0.0, 11.722]], "sites_fractional": [["O", 0.8553, 0.9068, 0.7183], ["Ga", 0.8882, 0.583, 0.7383], ["O", 0.9285, 0.7105, 0.1785], ["O", 0.3752, 0.5845, 0.4724], ["Ga", 0.8871, 0.0062, 0.2675], ["O", 0.3953, 0.3141, 0.5337], ["Ga", 0.1883, 0.2218, 0.9988], ["La", 0.0201, 0.1692, 0.762], ["O", 0.1493, 0.1163, 0.377], ["Ga", 0.6881, 0.163, 0.6368], ["O", 0.1094, 0.9907, 0.7892], ["O", 0.4542, 0.1449, 0.9235], ["N", 0.6308, 0.256, 0.5166], ["La", 0.7816, 0.6378, 0.0464], ["O", 0.2293, 0.2453, 0.8436], ["O", 0.0149, 0.0739, 0.1838], ["O", 0.3555, 0.8277, 0.4725], ["O", 0.3181, 0.9952, 0.2455], ["Ga", 0.9219, 0.1111, 0.0518], ["Ga", 0.9601, 0.3552, 0.9998], ["O", 0.162, 0.5966, 0.256], ["O", 0.1647, 0.9626, 0.5466], ["O", 0.4371, 0.3809, 0.8624], ["O", 0.5419, 0.5681, 0.9855], ["O", 0.2351, 0.8184, 0.9135], ["Ga", 0.7393, 0.2345, 0.3972], ["Ga", 0.2196, 0.3412, 0.5475], ["La", 0.3487, 0.5205, 0.2529], ["Ga", 0.5728, 0.2423, 0.8884], ["Ga", 0.1447, 0.2602, 0.2992], ["O", 0.6245, 0.7724, 0.0881], ["Ga", 0.3007, 0.905, 0.6157], ["N", 0.2694, 0.4475, 0.6701], ["Ga", 0.7161, 0.4391, 0.5344], ["Ga", 0.4073, 0.468, 0.5789], ["O", 0.7822, 0.4699, 0.6781], ["N", 0.0479, 0.5894, 0.7764], ["Ga", 0.7145, 0.3296, 0.1186], ["O", 0.203, 0.1972, 0.6136], ["Ga", 0.0405, 0.0242, 0.4618], ["N", 0.2673, 0.7591, 0.6744], ["N", 0.8959, 0.6948, 0.6235], ["O", 0.8191, 0.2094, 0.7076], ["Ga", 0.6864, 0.9187, 0.0725], ["O", 0.5572, 0.5089, 0.5994], ["Ga", 0.1186, 0.5154, 0.39], ["O", 0.6255, 0.7575, 0.6758], ["Ga", 0.8462, 0.9294, 0.8724], ["N", 0.3981, 0.0641, 0.5041], ["Ga", 0.9033, 0.3937, 0.2623], ["Ga", 0.2337, 0.978, 0.883], ["O", 0.6981, 0.4912, 0.1314], ["O", 0.2871, 0.5809, 0.8744], ["O", 0.0345, 0.2158, 0.9877], ["N", 0.2106, 0.3807, 0.3874], ["Ga", 0.9666, 0.8414, 0.0913], ["Ga", 0.1768, 0.0213, 0.161], ["O", 0.4704, 0.7598, 0.8729], ["O", 0.9755, 0.1353, 0.5483], ["O", 0.5114, 0.177, 0.3067], ["O", 0.3498, 0.9817, 0.7534], ["O", 0.9338, 0.3695, 0.847], ["Ga", 0.4898, 0.713, 0.0275], ["La", 0.5603, 0.9294, 0.7719], ["O", 0.5837, 0.1508, 0.7546], ["N", 0.7563, 0.0738, 0.3499], ["O", 0.8307, 0.3329, 0.4877], ["La", 0.9076, 0.6929, 0.4238], ["La", 0.3767, 0.1865, 0.7315], ["O", 0.358, 0.706, 0.1136], ["Ga", 0.245, 0.1003, 0.4997], ["Ga", 0.4871, 0.2024, 0.4635], ["Ga", 0.9745, 0.2847, 0.4963], ["N", 0.9482, 0.4598, 0.118], ["N", 0.7279, 0.5622, 0.4283], ["O", 0.1633, 0.4136, 0.9543], ["La", 0.0466, 0.8049, 0.7371], ["O", 0.741, 0.8161, 0.4744], ["O", 0.1217, 0.8677, 0.1308], ["Ga", 0.6721, 0.4938, 0.2924], ["Ga", 0.7747, 0.7953, 0.6371], ["O", 0.2113, 0.224, 0.1639], ["Ga", 0.3962, 0.9553, 0.3775], ["Ga", 0.6111, 0.0593, 0.2717], ["O", 0.5804, 0.294, 0.0466], ["N", 0.1225, 0.6234, 0.5104], ["O", 0.9368, 0.8136, 0.936], ["La", 0.5667, 0.6823, 0.4603], ["O", 0.8342, 0.2503, 0.0568], ["N", 0.8414, 0.95, 0.1219], ["O", 0.989, 0.2771, 0.3325], ["O", 0.9588, 0.9219, 0.3816], ["O", 0.662, 0.0086, 0.6007], ["O", 0.9015, 0.0686, 0.9025], ["O", 0.5324, 0.5681, 0.2934], ["Ga", 0.6932, 0.9623, 0.4571], ["Ga", 0.325, 0.7221, 0.8175], ["Ga", 0.4841, 0.4259, 0.0122], ["Ga", 0.0351, 0.5868, 0.1637], ["N", 0.2424, 0.0646, 0.0158], ["O", 0.6942, 0.9217, 0.914], ["O", 0.7831, 0.6098, 0.8561], ["O", 0.1074, 0.6532, 0.0347], ["N", 0.7439, 0.3403, 0.2764], ["O", 0.9648, 0.5162, 0.3449], ["O", 0.6627, 0.3662, 0.8504], ["Ga", 0.2683, 0.6907, 0.5261], ["Ga", 0.2206, 0.762, 0.0634], ["O", 0.3846, 0.3854, 0.1208], ["O", 0.558, 0.9324, 0.36], ["Ga", 0.2798, 0.4121, 0.8367], ["Ga", 0.798, 0.3454, 0.7794], ["Ga", 0.1283, 0.56, 0.911], ["Ga", 0.1214, 0.5288, 0.6463], ["La", 0.4137, 0.1597, 0.1185], ["La", 0.6027, 0.5672, 0.7878], ["O", 0.59, 0.0317, 0.1224], ["O", 0.0588, 0.3798, 0.5894]]}, "structure_after_r2scan": {"lattice_angstrom": [[11.991, -0.131, -0.098], [-0.131, 11.477, 0.136], [-0.098, 0.136, 11.666]], "sites_fractional": [["O", 0.8624, 0.9012, 0.7184], ["Ga", 0.8961, 0.5617, 0.7526], ["O", 0.9341, 0.7142, 0.1811], ["O", 0.3683, 0.5915, 0.4632], ["Ga", 0.884, 0.0072, 0.2692], ["O", 0.3985, 0.3215, 0.5299], ["Ga", 0.1822, 0.2366, 0.9956], ["La", 0.0255, 0.1677, 0.7561], ["O", 0.1464, 0.1104, 0.3709], ["Ga", 0.6837, 0.1665, 0.6338], ["O", 0.1129, 0.9912, 0.7847], ["O", 0.46, 0.1253, 0.9199], ["N", 0.6352, 0.2666, 0.5098], ["La", 0.7864, 0.6467, 0.047], ["O", 0.2226, 0.2472, 0.8316], ["O", 0.0115, 0.0732, 0.1814], ["O", 0.3541, 0.8339, 0.4813], ["O", 0.3221, 0.9975, 0.2461], ["Ga", 0.9217, 0.1132, 0.0491], ["Ga", 0.9435, 0.3596, 0.9976], ["O", 0.1639, 0.5984, 0.2528], ["O", 0.1668, 0.959, 0.5416], ["O", 0.438, 0.3715, 0.863], ["O", 0.5333, 0.5687, 0.9815], ["O", 0.2365, 0.8217, 0.9167], ["Ga", 0.7427, 0.2321, 0.3945], ["Ga", 0.2171, 0.3423, 0.547], ["La", 0.3468, 0.5178, 0.2499], ["Ga", 0.5667, 0.2383, 0.8887], ["Ga", 0.1401, 0.2605, 0.2981], ["O", 0.6249, 0.7719, 0.0854], ["Ga", 0.2926, 0.9024, 0.6219], ["N", 0.2696, 0.4502, 0.6666], ["Ga", 0.7234, 0.4293, 0.5292], ["Ga", 0.4017, 0.4765, 0.5759], ["O", 0.7709, 0.4634, 0.6775], ["N", 0.0568, 0.5804, 0.7836], ["Ga", 0.7111, 0.3284, 0.1132], ["O", 0.2055, 0.1919, 0.6047], ["Ga", 0.0424, 0.0197, 0.4627], ["N", 0.2603, 0.752, 0.6782], ["N", 0.8983, 0.681, 0.6336], ["O", 0.8149, 0.2019, 0.7095], ["Ga", 0.6875, 0.9226, 0.0711], ["O", 0.5427, 0.5278, 0.6066], ["Ga", 0.1184, 0.5195, 0.3881], ["O", 0.6332, 0.7583, 0.6883], ["Ga", 0.8459, 0.9296, 0.8701], ["N", 0.4001, 0.0752, 0.498], ["Ga", 0.9022, 0.3952, 0.2598], ["Ga", 0.2341, 0.9842, 0.8834], ["O", 0.6945, 0.4935, 0.1259], ["O", 0.293, 0.5778, 0.878], ["O", 0.0292, 0.2288, 0.9849], ["N", 0.2047, 0.3819, 0.3871], ["Ga", 0.9697, 0.8511, 0.0962], ["Ga", 0.1769, 0.0342, 0.1629], ["O", 0.466, 0.77, 0.8757], ["O", 0.9793, 0.1306, 0.5481], ["O", 0.519, 0.1799, 0.3031], ["O", 0.3468, 0.9832, 0.7517], ["O", 0.9189, 0.3916, 0.8435], ["Ga", 0.4888, 0.7143, 0.0283], ["La", 0.5579, 0.9342, 0.7739], ["O", 0.5756, 0.1614, 0.7449], ["N", 0.7559, 0.0702, 0.3516], ["O", 0.8377, 0.3282, 0.4857], ["La", 0.9078, 0.69, 0.4316], ["La", 0.3735, 0.1891, 0.7251], ["O", 0.3592, 0.7084, 0.1144], ["Ga", 0.2489, 0.0989, 0.4893], ["Ga", 0.4892, 0.2136, 0.4578], ["Ga", 0.9782, 0.283, 0.4929], ["N", 0.9451, 0.4647, 0.1149], ["N", 0.7269, 0.5583, 0.4252], ["O", 0.1879, 0.4066, 0.9669], ["La", 0.0446, 0.7988, 0.7494], ["O", 0.7437, 0.8109, 0.4826], ["O", 0.1243, 0.8736, 0.1325], ["Ga", 0.6707, 0.4897, 0.288], ["Ga", 0.7799, 0.783, 0.646], ["O", 0.2052, 0.2181, 0.167], ["Ga", 0.4009, 0.9584, 0.381], ["Ga", 0.6117, 0.0579, 0.2735], ["O", 0.5752, 0.2896, 0.0485], ["N", 0.1212, 0.625, 0.5094], ["O", 0.9342, 0.8144, 0.943], ["La", 0.568, 0.6777, 0.459], ["O", 0.8263, 0.2492, 0.048], ["N", 0.8394, 0.9515, 0.1224], ["O", 0.9881, 0.2755, 0.3291], ["O", 0.9554, 0.9184, 0.3832], ["O", 0.6587, 0.0102, 0.6013], ["O", 0.9123, 0.0672, 0.9002], ["O", 0.5307, 0.5548, 0.296], ["Ga", 0.6946, 0.9577, 0.4626], ["Ga", 0.324, 0.7256, 0.8219], ["Ga", 0.4822, 0.4226, 0.0142], ["Ga", 0.0354, 0.5913, 0.1635], ["N", 0.2363, 0.076, 0.0126], ["O", 0.6978, 0.9297, 0.9111], ["O", 0.7906, 0.6063, 0.8606], ["O", 0.1132, 0.6523, 0.034], ["N", 0.748, 0.3384, 0.2707], ["O", 0.9667, 0.5178, 0.3427], ["O", 0.6644, 0.3612, 0.8598], ["Ga", 0.2659, 0.6936, 0.5249], ["Ga", 0.2217, 0.7667, 0.0695], ["O", 0.3864, 0.3776, 0.1238], ["O", 0.558, 0.9283, 0.3665], ["Ga", 0.2861, 0.4116, 0.833], ["Ga", 0.7889, 0.3362, 0.7807], ["Ga", 0.1403, 0.5527, 0.9182], ["Ga", 0.1231, 0.5302, 0.6482], ["La", 0.4128, 0.1531, 0.1151], ["La", 0.6092, 0.5665, 0.7892], ["O", 0.5917, 0.0301, 0.1239], ["O", 0.0603, 0.3745, 0.5934]]}, "run_times": ["r²SCAN and HSE06 on the channel's crystal in our DFT code (4 atoms): 11 s on 16 vCPUs (Intel Xeon).", "melt, quench and vibrations of the glass with PET-MAD, 6 runs (118 atoms): 1,920 to 2,271 s each on 4 vCPUs (AMD EPYC).", "r²SCAN relaxation of the glass in our DFT code, 6 runs (118 atoms): 245 to 579 s each on 16 vCPUs (AMD EPYC, Intel Xeon).", "levels of the glass in our DFT code, once with HSE06 and twice with dielectric-dependent PBE0, 6 runs (118 atoms): 449 to 934 s each on 16 vCPUs (AMD EPYC, Intel Xeon).", "melt and quench of the insulator on the channel with PET-MAD, 10 runs (306 atoms): 1,355 to 2,861 s each on 16 vCPUs (AMD EPYC).", "r²SCAN relaxation of the stack in our DFT code, 10 runs (396 atoms): 473 to 1,225 s each on 16 vCPUs (AMD EPYC, Intel Xeon)."]}